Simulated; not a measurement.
{"formula": "Tl3Cr2UTe6", "space_group": "C2/m", "property": "band gap", "method": {"name": "HSE06, without phonons or spin–orbit coupling", "program": "dft", "known_error": "In our tests HSE06 left no gap in two magnets that are measured to have one of about 1 eV or more."}, "notes": ["The calculation keeps the crystal's symmetry, so it could miss a gap that needs orbitals or charges to order, or atoms to pair.", "The remaining notes are on the crystal's structure and ground state.", "A partly filled 5f shell has several states in r²SCAN, and a calculation can end in one that is up to 0.1 eV per atom above the lowest, with another gap and another ranking of the magnetic orders. In our tests, r²SCAN's volumes for metals with moments on uranium ran from 4% too small to 7% too large.", "DFT can miss strong correlation in the 5f bands of uranium, so the real states at the Fermi level may be quite different.", "r²SCAN+rVV10 can give a metal moments that are too large, or that the real one lacks, and can choose the wrong order."], "caution": "The crystal's structure or ground state is in some doubt; see the notes after the results.", "structure": {"cell": {"a": 7.275, "b": 12.511, "c": 8.421, "beta": 106.9}, "sites": [["Tl", "2a", 0, 0, 0], ["Tl", "4g", 0, 0.3462, 0], ["Cr", "4h", 0, 0.1676, 0.5], ["U", "2d", 0, 0.5, 0.5], ["Te", "4i", 0.2041, 0, 0.6938], ["Te", "8j", 0.2479, 0.3201, 0.7036]], "relaxed_in": "r²SCAN+rVV10", "starting_structure": "a calculated one from the Alexandria database"}, "values": {"band_gap_eV": 0.0}, "ground_state": {"method": "r²SCAN+rVV10", "program": "dft", "energy_above_hull_meV_per_atom": 29, "band_gap_eV": 0.0, "band_gap_with_spin_orbit_eV": 0.0, "magnetic_order": "ferromagnetic"}, "notes_on_the_results": {"notes": ["It isn't counted as a half-metal in HSE06: the minority spin has a gap of 0.92 eV, but the Fermi level lies at or beyond its lower edge.", "The remaining notes are on the crystal's structure and ground state.", "The ground state's moments on uranium are the spins alone, without the orbital moments that spin–orbit coupling brings. The real moments on uranium, and their order, may be quite different, and in many such metals they vanish."]}, "run_times": {"this_property": ["HSE06 single point with band energies (12 atoms, 45 k-points, bands at 14 k-points, spin-polarised): 25 min on 16 vCPUs (Intel Xeon).", "HSE06 single point with band energies, 2 runs (12 atoms, 45 k-points, bands at 14 k-points, spin-polarised): 21 to 27 min each on 32 vCPUs (Intel Xeon).", "PBEsol+U single point, 7 runs (12 atoms, 8 k-points, spin-polarised): 19 to 69 s each on 4 vCPUs (Intel Xeon), summing to 4.0 min.", "PBEsol+U search for the lowest filling of the orbitals (12 atoms, 8 k-points, spin-polarised, light settings): 32 s on 4 vCPUs (Intel Xeon).", "HSE06 single point with band energies, with its SCF unconverged, 2 runs (12 atoms, 45 k-points, bands at 14 k-points, spin-polarised): 2.8 to 3.2 min each on 32 vCPUs (Intel Xeon).", "Together these used 35 vCPU-hours."]}}